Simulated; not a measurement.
{"formula": "La2AgCuO2Se2", "space_group": "P-4m2", "property": "quasiparticle band gap", "method": {"name": "G₀W₀ from r²SCAN with the DFT code's correction for the incomplete basis and the self-energy's off-diagonal terms, without phonons or spin–orbit coupling, but for the values that name the coupling", "program": "The DFT code, with the basis correction and the off-diagonal terms from", "known_error": "In our tests on 40 compounds of Cu, G₀W₀ from r²SCAN with the basis correction and the self-energy's diagonal alone missed 26 measured band gaps by 0.3 eV on average (by 14% in the median) and by 0.8 at worst, and was too wide in 6 and too narrow in 20. It lay from 0.19 eV below to 0.78 eV above the 14 measured optical gaps, which excitons can lower, and differed from them by 7% in the median. Spin–orbit coupling was included in those tests."}, "notes": ["For the gap with spin–orbit coupling, each band edge is moved as the coupling moves it in r²SCAN.", "The remaining notes are on the crystal's structure and ground state.", "r²SCAN binds monovalent Cu in oxides too weakly against divalent Cu and the metal, by about 0.1 eV for each Cu atom in our test against measurement. So it makes Cu₂O unstable against CuO and Cu, though the real one is stable."], "values": {"band_gap_eV": 2.53, "gap_type": "direct", "valence_top_at": "Γ", "conduction_bottom_at": "Γ", "least_direct_gap_eV": 2.53, "numerical_error_eV": 0.25, "quasiparticle_weight_at_valence_top": 0.75, "quasiparticle_weight_at_conduction_bottom": 0.8, "gap_between_the_same_states_in_r²SCAN_eV": 1.73, "gap_between_the_same_states_with_bare_exchange_eV": 9.8, "band_gap_with_spin_orbit_eV": 2.46, "least_direct_gap_with_spin_orbit_eV": 2.46}, "structure": {"cell": {"a": 4.096, "c": 9.142}, "sites": [["Ag", "1a", 0, 0, 0], ["La", "2g", 0, 0.5, 0.3664], ["Cu", "1b", 0.5, 0.5, 0], ["O", "1c", 0.5, 0.5, 0.5], ["O", "1d", 0, 0, 0.5], ["Se", "2g", 0, 0.5, 0.8163]], "relaxed_in": "r²SCAN", "starting_structure": "a calculated one from the Open Quantum Materials Database"}, "ground_state": {"method": "r²SCAN", "program": "dft", "energy_above_hull_meV_per_atom": 29, "band_gap_eV": 1.73, "magnetic_order": "none"}, "notes_on_the_results": {"notes": ["On 50 k-points, with the screening and the empty bands cut off at 100 eV, G₀W₀'s gap is an unconverged 2.19 eV between the two states that form the edges with the basis correction, but before the bands mix. Extrapolating the mesh, from 16 and 50 points, changes that by 0.00 eV. The DFT code's own correction for the incomplete basis, taken from two further runs on that finer mesh, one without it and one with it and with the program's own choice of bands and screening cutoff, changes it by +0.40 eV. The self-energy's off-diagonal terms, which let the bands mix, are from one more run on that mesh, with more bands, and change the gap by −0.06 eV. The numerical error is about ±0.25 eV, mostly from the basis. The basis's share of that error isn't measured for this crystal, but is taken as 40% of the correction, and at least 0.25 eV. That of the mixing is taken as 1% of the gap.", "r²SCAN can mix the empty f levels of La with the d levels, which the off-diagonal terms can undo.", "The weights Z, the gaps between the same states and any remark on the bands' order are for the states before they mix.", "The compact d and f levels of Ag, Cu and La converge very slowly with the basis in GW, so where they form a band edge, the gap rests on the DFT code's correction for that basis, and may be off by a few tenths of an eV.", "The quasiparticle equation is linearised, but for the off-diagonal terms' effect, which is the difference between its roots with and without them. The weights Z are from the runs without the basis correction.", "The DFT code gives the quasiparticle levels and their correction for the basis, and our own scripts extrapolate them in k-points and interpolate them onto a denser mesh of k-points."]}, "run_times": {"this_property": ["G₀W₀@r²SCAN quasiparticle energies with their ground state, 2 runs (8 atoms, 400 bands, 100 eV screening cutoff): 37 s (16 k-points) and 2.8 min (50 k-points) on 4 vCPUs (Intel Xeon).", "r²SCAN single point with band energies (8 atoms, 64 k-points, bands at 12 k-points): 8 s on 4 vCPUs (Intel Xeon).", "G₀W₀@r²SCAN quasiparticle energies without the basis correction, with their ground state (8 atoms, 50 k-points, 400 bands, 100 eV screening cutoff): 53 s on 4 vCPUs (Intel Xeon).", "G₀W₀@r²SCAN quasiparticle energies with the basis correction, with their ground state (8 atoms, 50 k-points, 290 bands, 100 eV screening cutoff): 54 s on 4 vCPUs (Intel Xeon).", "G₀W₀@r²SCAN quasiparticle energies with the basis correction and off-diagonal terms, with their ground state (8 atoms, 50 k-points, 352 bands, 100 eV screening cutoff): 6.5 min on 4 vCPUs (Intel Xeon).", "r²SCAN+SOC single point with band energies (8 atoms, 64 k-points, with a search for the band edges over many further k-points): 12 s on 16 vCPUs (Intel Xeon).", "Together these used 51 vCPU-minutes."]}}